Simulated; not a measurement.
{"formula": "C26H24CuF2N4O8", "space_group": "P-1", "property": "orbital make-up of the electronic states", "method": {"name": "r²SCAN+rVV10, with Löwdin's projections of the states", "program": "our DFT code", "known_error": "In our tests on 61 crystals, our DFT code and VASP agreed within 0.05 eV on a centre and 1 point on a share nine times in ten, but another choice of orbitals often changes a share by 10 to 60% of itself, and typically moves a centre by 0.1 eV, or by 0.3 for an early metal's d and 0.7 for a metal's p."}, "notes": ["Our DFT code projects the states on free atoms' orbitals, made orthogonal by Löwdin's method, and our own script averages over energy, so counts and shares are approximate.", "A shell's centre is the mean energy of the middle 80% of its filled states, over all its element's atoms, and its marks are the means around their 10% and 90% points. Its count includes its share of the bonds, so a formally empty shell has one too.", "Energies are from the valence-band top, and states are counted down to −12 eV. A shell may have gaps between its marks, so its centre is a mean and needn't be a level. Weight in a distant band can pull a mark far out, and the centre too.", "The shares of the highest filled and the lowest empty state are means over any states that are degenerate with them. Those within 0.3 eV can differ, since a flatter band nearby can outweigh that state.", "The rest of the states lies in shells that aren't named, such as most elements' outer s, or in no orbital, as between the atoms. Most metals' empty p shells aren't projected on, so their neighbours' counts and shares take in part of that weight.", "The remaining notes are on the crystal's structure and ground state.", "r²SCAN binds monovalent Cu in oxides too weakly against divalent Cu and the metal, by about 0.1 eV for each Cu atom in our test against measurement. So it makes Cu₂O unstable against CuO and Cu, though the real one is stable.", "Without a U, the gap in r²SCAN+rVV10 of a compound with moments on an open d shell can be several times too narrow.", "r²SCAN+rVV10 can choose the wrong magnetic order, or give one to a crystal that really has none."], "caution": "Some of these results are doubtful; see the notes after them.", "structure": {"cell": {"a": 7.258, "b": 7.647, "c": 12.288, "alpha": 74.01, "beta": 73.79, "gamma": 80.03}, "sites": [["N", "2i", 0.0047, 0.2429, 0.8762], ["N", "2i", 0.0738, 0.0912, 0.3423], ["H", "2i", 0.0826, 0.6103, -0.0021], ["H", "2i", 0.0735, -0.0304, 0.4043], ["H", "2i", 0.0855, 0.3086, 0.1347], ["H", "2i", 0.086, 0.4146, 0.5862], ["H", "2i", 0.093, 0.1214, 0.7372], ["H", "2i", 0.127, 0.0882, 0.2572], ["H", "2i", 0.3126, 0.9398, 0.0612], ["H", "2i", 0.3603, 0.1215, 0.0717], ["H", "2i", 0.353, 0.5794, 0.44], ["H", "2i", 0.4008, 0.7319, 0.2297], ["H", "2i", 0.452, 0.2437, 0.5014], ["H", "2i", 0.4689, 0.4509, 0.918], ["Cu", "1a", 0, 0, 0], ["C", "2i", 0.0005, 0.5789, 0.7125], ["C", "2i", 0.0025, 0.244, 0.3786], ["C", "2i", 0.0442, 0.5992, 0.0907], ["C", "2i", 0.0473, 0.43, 0.1685], ["C", "2i", 0.0516, 0.4151, 0.6777], ["C", "2i", 0.0527, 0.2509, 0.7613], ["C", "2i", 0.3364, 0.8053, 0.8848], ["C", "2i", 0.418, 0.5011, 0.375], ["C", "2i", 0.4279, 0.7029, 0.7926], ["C", "2i", 0.4425, 0.5864, 0.2569], ["C", "2i", 0.4501, 0.783, 0.6743], ["C", "2i", 0.4709, 0.3144, 0.4103], ["C", "2i", 0.484, 0.5158, 0.8261], ["O", "2i", 0.0602, 0.7545, 0.5168], ["O", "2i", 0.1715, 0.8906, 0.8789], ["O", "2i", 0.255, 0.0437, 0.0962], ["O", "2i", 0.4172, 0.7928, 0.9646], ["F", "2i", 0.3983, 0.964, 0.6402]], "relaxed_in": "r²SCAN+rVV10", "starting_structure": "a measured one from the Crystallography Open Database"}, "values": {"filled_shells": {"N 2p": {"electrons_per_atom": 3.8, "centre_eV": -5.27, "lower_mark_eV": -9.9, "upper_mark_eV": -1.2}, "H 1s": {"electrons_per_atom": 0.6, "centre_eV": -6.37, "lower_mark_eV": -10.0, "upper_mark_eV": -3.4}, "Cu 3d": {"electrons_per_atom": 9.3, "centre_eV": -1.98, "lower_mark_eV": -4.2, "upper_mark_eV": -0.6}, "C 2p": {"electrons_per_atom": 2.6, "centre_eV": -5.14, "lower_mark_eV": -9.8, "upper_mark_eV": -1.2}, "O 2p": {"electrons_per_atom": 4.8, "centre_eV": -3.7, "lower_mark_eV": -7.7, "upper_mark_eV": -1.0}, "F 2p": {"electrons_per_atom": 5.3, "centre_eV": -5.94, "lower_mark_eV": -9.2, "upper_mark_eV": -3.1}}, "shares_within_0.3_eV_of_the_valence_band_top_percent": {"O 2p": 30, "Cu 3d": 29, "N 2p": 18, "C 2p": 13, "H 1s": 2, "the rest": 8}, "shares_within_0.3_eV_of_the_conduction_band_bottom_percent": {"Cu 3d": 59, "O 2p": 15, "N 2p": 12, "C 2p": 4, "H 1s": 1, "the rest": 8}, "shares_of_the_highest_filled_state_percent": {"O 2p": 30, "Cu 3d": 28, "N 2p": 17, "C 2p": 14, "H 1s": 2, "the rest": 8}, "shares_of_the_lowest_empty_state_percent": {"Cu 3d": 59, "O 2p": 15, "N 2p": 11, "C 2p": 5, "H 1s": 1, "the rest": 8}, "other_spins_edge_below_the_valence_band_top_eV": 0.32, "other_spins_edge_above_the_conduction_band_bottom_eV": 0.77, "top_and_bottom_have_opposite_spins": true}, "ground_state": {"method": "r²SCAN+rVV10", "program": "our DFT code", "energy_above_hull_meV_per_atom": 223, "magnetic_order": "ferromagnetic", "kind_of_order_is_decided_in_this_method": false}, "notes_on_the_results": {"notes": ["What a shell has below the lowest energy that is counted, as in the 2s bands of N, O and F, is left out, so its count can be short. That limit may run through a band here, so the marks and centres of H 1s may depend on it.", "The remaining notes are on the crystal's structure and ground state.", "The magnetic order is undecided, since the lowest states are too close to rank with confidence. The spins lie 7.3 Å or more apart and hardly couple, so they would be paramagnetic at all but the lowest temperatures."]}, "run_times": {"this_property": ["Our DFT code, r²SCAN+rVV10 single point with density of states (65 atoms, 48 k-points, 320-point k-mesh for the density of states, spin-polarised): 9.3 min on 16 vCPUs (Intel Xeon)."]}}